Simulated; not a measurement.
{"formula": "Fe3Pd4Au", "space_group": "Pmma", "property": "relaxed structure and formation energy", "method": {"name": "r²SCAN", "program": "dft", "known_error": "On magnetic metals in our tests, it missed measured formation enthalpies by 0.08 eV per atom and volumes by 2% on average. Its competing phases and elements may have used any of our builds. Put on one zero, their energies agreed within 0.13 meV per atom in nine of ten, but about one magnetic run in fifty ended in another state."}, "notes": ["A learned potential took the relaxation's first steps, and DFT finished it. No distortion of lower symmetry was looked for, except any that an order of spins or orbitals brings, so the crystal may be unstable against one.", "The values with spin–orbit coupling rest on a further run, with no atom moved and the spins started along c. All the others leave it out.", "The hull is built from a list of measured and predicted phases of these elements, in the same method. Most of those were relaxed by a learned potential and then loosely by DFT, which in a few left the potential's cell as it was.", "In our tests the cohesive energies of 22 transition metals missed by 0.4 eV per atom on average, and a compound carries its elements' errors in proportion.", "The states at the Fermi level are averaged over about 0.1 eV.", "A label such as Fe1 counts that element's sites, in the structure's order.", "The formation energy is relative to ferromagnetic bcc Fe, fcc Pd (ferromagnetic in r²SCAN, unlike the real metal; the moments lower that metal by about 10 meV per Pd atom) and fcc Au.", "Our list of phases has no other structure of this formula, so none was compared.", "r²SCAN puts the magnetic metals Cr, Fe and Co too low in energy beside many of their compounds, so one that has been made can seem unstable, most of all where that element is among its competing phases. In our tests, the formation energies of CoSb, Co₂P, Zr₂Co, HfCo₂, FeGe, FeSi and Cr₃Si lay about 0.1 to 0.2 eV per atom above measured ones, but those of Pt's alloys with Cr or Fe (CrPt₃, FePt, FePt₃ and Fe₃Pt) lay about as far below.", "r²SCAN can give a metal moments that are too large, or that the real one lacks, and can choose the wrong order."], "structure": {"cell": {"a": 8.913, "b": 5.554, "c": 4.657}, "sites": [["Fe", "2a", 0, 0, 0], ["Fe", "2e", 0.25, 0, 0.3429], ["Fe", "2f", 0.25, 0.5, 0.3497], ["Pd", "4h", 0, 0.2424, 0.5], ["Pd", "4k", 0.25, 0.2444, 0.8499], ["Au", "2b", 0, 0.5, 0]], "relaxed_in": "r²SCAN", "before_relaxation": {"source": "a calculated one from the Alexandria database", "space_group": "Pmma", "cell": {"a": 8.963, "b": 5.551, "c": 4.718}, "sites": [["Fe", "2a", 0, 0, 0], ["Fe", "2e", 0.25, 0, 0.3393], ["Fe", "2f", 0.25, 0.5, 0.3505], ["Pd", "4h", 0, 0.2426, 0.5], ["Pd", "4k", 0.25, 0.2436, 0.8483], ["Au", "2b", 0, 0.5, 0]]}}, "values": {"formation_energy_eV_per_atom": -0.094, "energy_above_hull_meV_per_atom": 48, "cohesive_energy_eV_per_atom": 4.32, "band_gap_eV": 0.0, "states_at_fermi_level_per_eV_per_atom": 0.53, "unenhanced_sommerfeld_coefficient_mJ_per_K2_per_mol_of_atoms": 1.25, "density_g_per_cm3": 11.38, "volume_Å3_per_atom": 14.41, "magnetic_order": "ferromagnetic", "kind_of_order_is_decided_in_this_method": true, "net_moment_μB_per_formula_unit": 11.02, "formation_energy_with_spin_orbit_eV_per_atom": -0.098, "band_gap_with_spin_orbit_eV": 0.0, "states_at_fermi_level_with_spin_orbit_per_eV_per_atom": 0.55, "dimensions_of_bonding": 3, "is_polar": false, "nearest_neighbours_Å": {"Fe–Pd": 2.67, "Pd–Au": 2.73}, "neighbours": {"Fe1": "8 Pd (4 at 2.69 and 4 at 2.70 Å), 2 Fe at 2.74 Å and 2 Au at 2.78 Å [cuboctahedron]", "Fe2": "8 Pd (2 at 2.67, 4 at 2.70 and 2 at 2.72 Å) and 4 Fe (2 at 2.74 and 2 at 2.78 Å) [anticuboctahedron]", "Fe3": "8 Pd (4 at 2.73 and 4 at 2.74 Å), 2 Au at 2.76 Å and 2 Fe at 2.78 Å [anticuboctahedron]", "Pd1": "6 Fe (2 at 2.69, 2 at 2.70 and 2 at 2.74 Å), 4 Pd (1 at 2.69, 2 at 2.76 and 1 at 2.86 Å) and 2 Au at 2.73 Å [cuboctahedron]", "Pd2": "6 Fe at 2.67 to 2.73 Å, 4 Pd (1 at 2.72, 2 at 2.76 and 1 at 2.84 Å) and 2 Au at 2.73 Å [anticuboctahedron]", "Au": "8 Pd at 2.73 Å and 4 Fe (2 at 2.76 and 2 at 2.78 Å) [cuboctahedron]"}, "lowest_mixture_of_other_formulas": [{"formula": "FePd2Au", "space_group": "P4/mmm", "share_of_atoms": 0.5, "formation_energy_eV_per_atom": -0.16, "structure_is_from": "OQMD"}, {"formula": "FePd2", "space_group": "I4/mmm", "share_of_atoms": 0.3, "formation_energy_eV_per_atom": -0.161, "structure_is_from": "Alexandria"}, {"formula": "Fe3Pd", "space_group": "P4/nmm", "share_of_atoms": 0.2, "formation_energy_eV_per_atom": -0.07, "structure_is_from": "our own calculations"}], "energy_above_that_mixture_meV_per_atom": 48}, "run_times": {"relaxation_and_ground_state": ["The learned potential PET-OMat, first guess at the structure, which DFT may not use (16 atoms): 10 s on 4 vCPUs (AMD EPYC).", "r²SCAN single point, 3 runs: from 34 s (16 atoms, 180 k-points, light settings) to 2.0 min (32 atoms, 24 k-points, spin-polarised) on 4 vCPUs (Intel Xeon), summing to 3.4 min.", "r²SCAN single point, 28 runs (spin-polarised): from 13 s (16 atoms, 180 k-points, light settings) to 4.6 min (32 atoms, 108 k-points, light settings) on 16 vCPUs, summing to 41 min.", "r²SCAN relaxation, 6 runs (spin-polarised): from 43 s (32 atoms, 90 k-points, 5 steps) to 3.5 min (32 atoms, 96 k-points, 6 steps) on 16 vCPUs, summing to 11 min.", "r²SCAN single point (16 atoms, 180 k-points, spin-polarised, light settings): 60 s on 16 vCPUs (Intel Xeon).", "r²SCAN relaxation (32 atoms, 90 k-points, spin-polarised, 9 steps): 18 min on 16 vCPUs (Intel Xeon).", "r²SCAN single point with band energies (16 atoms, 392 k-points, bands at 195 k-points, spin-polarised): 1.8 min on 16 vCPUs (Intel Xeon).", "r²SCAN single point with density of states (16 atoms, 108 k-points, 864-point k-mesh for the density of states, spin-polarised): 54 s on 16 vCPUs (Intel Xeon).", "r²SCAN+SOC single point with density of states (16 atoms, 108 k-points, 864-point k-mesh for the density of states): 2.4 min on 16 vCPUs (Intel Xeon).", "Together these used 21 vCPU-hours."]}}